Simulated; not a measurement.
{"formula": "FeTiTe", "space_group": "F-43m", "property": "Mössbauer parameters", "of": {"nucleus": "57Fe"}, "method": {"name": "r²SCAN", "program": "dft", "known_error": "In our tests its isomer shifts missed 37 measured ones by 0.07 mm/s on average, and its splittings were typically a quarter off, but far more in FeSi, FeP and FeSe and where d orbitals are nearly degenerate."}, "notes": ["The parameters are for atoms at rest. Velocities are for the γ ray of 14.41 keV.", "The isomer shift is against α-iron, at room temperature, from the density at the nucleus by a straight line that is fitted to the measured shifts of 37 sites.", "The values leave out spin–orbit coupling.", "The remaining notes are on the crystal's structure and ground state.", "The gap in r²SCAN is typically 20 to 30% too narrow, by our tests.", "r²SCAN puts the magnetic metals Cr, Fe and Co too low in energy beside many of their compounds, so this crystal's energy above the hull may be too high."], "structure": {"cell": {"a": 5.844}, "sites": [["Fe", "4a", 0, 0, 0], ["Ti", "4c", 0.25, 0.25, 0.25], ["Te", "4d", 0.75, 0.75, 0.75]], "relaxed_in": "r²SCAN", "starting_structure": "a calculated one from the Materials Project"}, "values": {"sites": {"Fe": {"isomer_shift_mm_per_s": 0.21, "quadrupole_splitting_mm_per_s": 0}}}, "ground_state": {"method": "r²SCAN", "program": "dft", "energy_above_hull_meV_per_atom": 150, "magnetic_order": "none"}, "notes_on_the_results": {"notes": ["By Löwdin's projections, Fe's d orbitals hold 7.28 electrons. These counts move charge from anions to cations, so they compare only between sites with like neighbours, and to about 0.03 electron."]}, "run_times": {"this_property": ["r²SCAN single point with electric field gradients (3 atoms, 9×9×9 k-mesh): 3 s on 4 vCPUs (AMD EPYC).", "r²SCAN single point (3 atoms, 9×9×9 k-mesh): 4 s on 4 vCPUs (AMD EPYC).", "Together these used 28 vCPU-seconds."]}}